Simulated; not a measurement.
{"material": "amorphous Hf₅₈Al₄₂ oxynitride with 7% N", "family": "amorphous high-κ oxides", "design": {"base": "Al", "second": "Hf", "second_percent": 58, "third": null, "third_percent": 0, "fourth": null, "fourth_percent": 0, "nitrogen": 7}, "nominal_atomic_percent": {"Al": 15.39, "Hf": 21.25, "N": 4.44, "O": 58.93}, "method": "One cell of this glass, which learned potentials quenched from the melt and DFT then relaxed. One cell's values scatter about the glass's. Springs kept the hot anions from pairing. So fast a quench leaves more disorder than a real glass has, and the composition may really crystallise or unmix. VASP then calculated the cells in r²SCAN+rVV10 at one k-point, without spin. A cell counts as relaxed if no force is over 0.15 eV/Å. A learned potential proposes how the ions follow a strain or a field, and directions in which it slides are pinned. That can leave one cell's modulus a fifth too high. The moduli are Voigt's averages, an upper bound. Neighbours are counted within 1.32 times the cation's usual distance to its three nearest anions, and their means are over the cations. The mean bond length averages each kind of bond's median. The formation energy is from the elements' crystals and molecules, whose runs had their own cutoff and k-meshes, with no correction. The electrons' responses are plain r²SCAN's. The spectrum is of independent electrons on a finer mesh, with the empty bands raised by HSE06's shift. Tauc's line is fitted where α is 30,000 to 200,000 per cm, and no gap is given where it ends well below the cells' lowest transitions. The index is at 633 nm, from ε∞ in a finite field, with that spectrum's dispersion.", "check_against_measurements": {"summary": "Against measurements on dense films and bulk glasses of oxides and oxynitrides, this method's mean error, and its root-mean-square error in a change, were: density 1% low and 5% (45 cases); Young's modulus 18% low and 21% (29 cases); index 1% high and 3% (34 cases); dielectric constant κ 3% low and 37% (76 cases); Tauc gap 13% low and 23% (31 cases, and 1 with no value). Over amorphous materials of all sorts, they were 1% high and 2% for 50 bond lengths, and 1% high and 13% for 53 coordination numbers. No formation energy or thermal conductivity was compared.", "properties": {"density": {"bar": "met", "least_change_taken_as_resolved": "12%"}, "Young's modulus": {"bar": "missed, with an error in a change of 21% (23% among films), against a bar of 11% and 64% for predicting no change", "least_change_taken_as_resolved": "26%"}, "refractive index": {"bar": "missed, with an error in a change of 4.1% among films, against a bar of 3.5% and 19% for predicting no change", "least_change_taken_as_resolved": "7%"}, "dielectric constant κ": {"bar": "missed, with an error in a change of 37% (45% among films), against a bar of 15% and 90% for predicting no change", "least_change_taken_as_resolved": "57%"}, "Tauc gap": {"bar": "missed, with an error in a change of 23%, against a bar of 9% and 39% for predicting no change", "least_change_taken_as_resolved": "26%"}, "mean bond length": {"bar": "missed, with an error in a change of 2.7% among films, against a bar of 2% and 22% for predicting no change", "least_change_taken_as_resolved": "4%"}, "mean coordination number": {"bar": "missed, with an error in a change of 13% (15% among films), against a bar of 10% and 69% for predicting no change", "least_change_taken_as_resolved": "17%"}}}, "atoms_in_the_cell": {"Al": 15, "Hf": 22, "N": 5, "O": 59}, "density_g_per_cm3": 7.63, "youngs_modulus_gpa": 151.158, "mean_coordination": 5.703, "mean_bond_length_angstrom": 2.026, "formation_energy_ev_per_atom": -3.379, "static_dielectric_constant": 16.764, "refractive_index": 2.023, "tauc_gap_ev": 4.725, "bulk_modulus_gpa": 136.346, "shear_modulus_gpa": 57.465, "electronic_dielectric_constant": 3.975, "hse06_gap_between_levels_at_gamma_ev": 4.45, "failures": [], "structure_from_the_learned_potential": {"cubic_cell_side_angstrom": 10.531, "positions_angstrom": {"Al": [[0.056, 2.372, 2.078], [3.043, 7.519, 0.323], [3.793, 5.802, 5.765], [8.831, 10.276, 6.283], [0.778, 5.195, 5.785], [2.844, 8.177, 3.388], [3.883, 9.847, 8.854], [9.058, 2.211, 9.56], [9.738, 4.941, 0.544], [9.375, 4.693, 3.649], [7.748, 2.118, 3.348], [10.122, 7.823, 4.104], [6.742, 5.252, 0.421], [6.404, 1.798, 6.194], [0.459, 8.75, 1.72]], "Hf": [[7.67, 4.518, 8.22], [1.555, 8.43, 6.387], [5.898, 8.273, 5.329], [4.65, 6.846, 8.33], [1.834, 2.49, 9.809], [5.761, 2.116, 0.228], [0.961, 5.902, 9.007], [4.603, 5.767, 2.763], [8.92, 7.738, 10.247], [0.601, 10.013, 9.073], [6.888, 9.991, 8.628], [7.477, 7.576, 2.47], [6.733, 5.01, 5.169], [9.069, 7.538, 7.156], [2.824, 3.288, 3.813], [3.352, 0.542, 5.715], [0.264, 0.561, 4.333], [4.362, 3.163, 8.06], [0.254, 2.528, 7.016], [2.653, 0.18, 1.37], [8.632, 0.131, 1.306], [5.278, 0.315, 3.202]], "N": [[0.206, 1.469, 8.816], [10.022, 9.465, 0.161], [3.776, 1.536, 4.04], [10.193, 9.265, 5.342], [9.298, 1.226, 3.05]], "O": [[3.395, 4.286, 2.285], [9.514, 1.339, 5.852], [7.767, 3.887, 3.759], [2.354, 4.825, 5.154], [9.611, 1.856, 0.668], [1.045, 2.461, 3.578], [6.201, 5.779, 9.273], [8.292, 6.161, 0.941], [0.12, 6.585, 0.274], [5.495, 6.537, 6.375], [0.21, 6.852, 5.718], [4.168, 8.345, 9.792], [1.649, 1.972, 1.217], [2.368, 2.697, 7.841], [7.724, 8.663, 6.04], [9.235, 6.111, 8.724], [6.029, 3.848, 1.175], [2.854, 6.261, 9.6], [2.902, 7.041, 6.861], [6.607, 1.487, 4.499], [2.488, 9.781, 7.616], [1.095, 7.727, 3.131], [6.613, 3.537, 6.544], [2.538, 0.333, 9.832], [3.777, 9.5, 2.611], [7.728, 0.923, 9.922], [5.242, 8.847, 7.65], [10.151, 4.142, 5.099], [6.882, 1.257, 1.954], [4.458, 1.071, 1.405], [1.902, 8.809, 0.62], [0.725, 4.651, 7.432], [5.934, 6.505, 1.456], [3.864, 2.859, 9.982], [1.483, 1.324, 5.844], [9.004, 6.438, 3.682], [5.241, 0.364, 9.327], [4.736, 1.621, 6.788], [8.951, 3.033, 7.933], [7.495, 8.85, 0.753], [3.3, 7.021, 1.946], [3.888, 7.078, 4.36], [0.499, 7.888, 8.22], [4.074, 4.974, 7.457], [10.036, 4.146, 2.111], [9.389, 9.737, 7.887], [8.368, 4.034, 10.193], [7.282, 0.519, 7.001], [1.024, 10.286, 2.551], [9.322, 8.686, 2.584], [6.23, 3.083, 8.962], [4.951, 9.959, 5.15], [6.398, 6.628, 3.965], [6.553, 9.108, 3.411], [4.798, 4.605, 4.606], [2.418, 9.355, 4.865], [7.707, 8.1, 8.684], [8.019, 5.816, 6.547], [0.632, 4.169, 10.096]]}}, "structure_relaxed_by_dft": {"cubic_cell_side_angstrom": 10.517, "positions_angstrom": {"Al": [[0.042, 2.367, 2.083], [3.059, 7.505, 0.324], [3.799, 5.778, 5.757], [8.808, 10.271, 6.279], [0.783, 5.183, 5.786], [2.844, 8.147, 3.381], [3.894, 9.844, 8.84], [9.049, 2.205, 9.542], [9.735, 4.951, 0.557], [9.361, 4.675, 3.657], [7.728, 2.115, 3.342], [10.109, 7.792, 4.098], [6.758, 5.231, 0.419], [6.391, 1.808, 6.178], [0.458, 8.707, 1.704]], "Hf": [[7.664, 4.528, 8.209], [1.569, 8.409, 6.375], [5.87, 8.262, 5.301], [4.659, 6.841, 8.316], [1.834, 2.494, 9.81], [5.751, 2.12, 0.234], [0.959, 5.91, 8.99], [4.612, 5.72, 2.733], [8.902, 7.731, 10.228], [0.598, 9.997, 9.062], [6.899, 9.974, 8.602], [7.457, 7.57, 2.459], [6.734, 5.018, 5.168], [9.05, 7.55, 7.122], [2.803, 3.275, 3.807], [3.351, 0.538, 5.723], [0.28, 0.541, 4.333], [4.357, 3.151, 8.064], [0.257, 2.531, 7.006], [2.641, 0.174, 1.377], [8.618, 0.137, 1.293], [5.265, 0.312, 3.183]], "N": [[0.201, 1.472, 8.814], [10.008, 9.458, 0.16], [3.74, 1.51, 4.017], [10.159, 9.221, 5.367], [9.277, 1.208, 3.052]], "O": [[3.357, 4.269, 2.272], [9.509, 1.33, 5.841], [7.755, 3.878, 3.758], [2.355, 4.814, 5.156], [9.586, 1.874, 0.67], [1.022, 2.444, 3.584], [6.207, 5.774, 9.261], [8.294, 6.164, 0.953], [0.129, 6.591, 0.283], [5.498, 6.521, 6.36], [0.229, 6.834, 5.711], [4.176, 8.339, 9.775], [1.633, 1.964, 1.225], [2.365, 2.692, 7.835], [7.687, 8.669, 6.035], [9.253, 6.121, 8.705], [5.997, 3.862, 1.205], [2.862, 6.257, 9.579], [2.911, 7.023, 6.851], [6.576, 1.49, 4.484], [2.51, 9.774, 7.593], [1.098, 7.698, 3.129], [6.615, 3.539, 6.535], [2.533, 0.336, 9.819], [3.767, 9.47, 2.602], [7.716, 0.93, 9.904], [5.237, 8.846, 7.632], [10.138, 4.123, 5.111], [6.871, 1.268, 1.945], [4.454, 1.052, 1.391], [1.904, 8.785, 0.608], [0.741, 4.652, 7.434], [5.936, 6.501, 1.431], [3.859, 2.85, 9.985], [1.483, 1.324, 5.842], [8.979, 6.415, 3.703], [5.243, 0.389, 9.297], [4.729, 1.635, 6.767], [8.944, 3.042, 7.931], [7.478, 8.854, 0.745], [3.314, 6.997, 1.944], [3.893, 7.063, 4.363], [0.505, 7.913, 8.207], [4.086, 4.959, 7.448], [10.028, 4.144, 2.119], [9.329, 9.739, 7.905], [8.342, 4.065, 10.196], [7.267, 0.537, 6.985], [1.007, 10.248, 2.546], [9.314, 8.64, 2.565], [6.223, 3.094, 8.962], [4.921, 9.945, 5.131], [6.384, 6.614, 3.941], [6.543, 9.105, 3.408], [4.796, 4.592, 4.593], [2.389, 9.353, 4.843], [7.683, 8.07, 8.662], [8.009, 5.822, 6.544], [0.624, 4.177, 10.082]]}}, "run_times": ["melt and quench on the learned potential PET-MAD-S 1.6 (with VASP's single points, to correct its pressure), 6 runs (101 atoms): 5,407 to 6,316 s each on 4 vCPUs (Intel Xeon).", "r²SCAN+rVV10 relaxation in VASP, 6 runs (101 atoms): 312 to 595 s each on 16 vCPUs (AMD EPYC).", "r²SCAN response to a field in VASP, 4 runs (101 atoms): 890 to 1,664 s each on 16 vCPUs (AMD EPYC, Intel Xeon).", "r²SCAN+rVV10 force constants in VASP, 4 runs (101 atoms): 515 to 712 s each on 16 vCPUs (AMD EPYC, Intel Xeon).", "r²SCAN+rVV10 elastic constants in VASP, 6 runs (101 atoms): 848 to 1,304 s each on 16 vCPUs (AMD EPYC, Intel Xeon).", "HSE06 levels in VASP, 4 runs (101 atoms): 130 to 341 s each on 16 vCPUs (AMD EPYC, Intel Xeon).", "r²SCAN optical spectrum in VASP, 4 runs (101 atoms): 463 to 700 s each on 16 vCPUs (AMD EPYC)."]}